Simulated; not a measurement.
{"formula": "Cu10Hg3Zn2Sn5S20", "space_group": "C2", "property": "surface energy and band edges", "of": {"face": "(1 1 6)", "terminations": ["19 S (out of 20 S), with Cu10Hg3Zn2Sn5 at 0.79 Å beneath it as cut", "S (out of 20 S), with Cu10Hg3Zn2Sn5 at 2.21 Å beneath it as cut"]}, "method": {"name": "r²SCAN on a slab", "program": "dft"}, "notes": ["The cut shares one plane's atoms unevenly between the two sides, and a face that ends in a whole plane can have very different values.", "The cut breaks 3.8 Cu–S (2.30 to 2.31 Å), 2.3 Sn–S (2.44 to 2.45 Å), 1.5 Hg–S (2.56 to 2.57 Å) and 0.8 Zn–S (2.36 Å) bonds per nm², for the two new faces together.", "The slab's two sides differ, so its energy and stress are their means, and any pair of numbers is in the order of the terminations.", "The slab is bare and stoichiometric. A learned potential (PET-OMat) chose its cut.", "The values leave out spin–orbit coupling.", "The remaining notes are on the crystal's structure and ground state.", "r²SCAN puts Cu's and Ag's filled d levels too high, so such a compound's gap is typically 0.6 to 1.1 eV too narrow, and can close."], "caution": "Some of these results are doubtful; see the notes after them.", "values": {"mean_surface_energy_J_per_m2": null, "ionisation_energy_eV": null, "electron_affinity_eV": null}, "structure": {"cell": {"a": 12.218, "b": 5.508, "c": 24.617, "beta": 90.49}, "sites": [["Cu", "4c", -0.0058, 0, 0.2557], ["Cu", "4c", 0.105, 0.5008, 0.6449], ["Cu", "4c", 0.0957, 0.5053, 0.1529], ["Cu", "4c", 0.1979, 0.0042, 0.0504], ["Cu", "4c", 0.202, -0.0039, 0.5485], ["Hg", "2a", 0, 0.5002, 0], ["Hg", "4c", 0.2081, 0.5016, 0.7958], ["Zn", "4c", 0.0949, -0.0017, 0.4031], ["Sn", "2b", 0, 0.4981, 0.5], ["Sn", "4c", 0.1031, 0.0024, 0.8974], ["Sn", "4c", 0.1915, 0.5002, 0.3067], ["S", "4c", 0.0408, 0.7631, 0.8196], ["S", "4c", 0.0352, 0.7576, 0.3295], ["S", "4c", 0.0581, 0.2393, 0.5754], ["S", "4c", 0.0584, 0.2447, 0.0822], ["S", "4c", 0.1274, 0.2681, 0.2284], ["S", "4c", 0.1469, 0.2398, 0.7151], ["S", "4c", 0.1564, 0.7521, 0.4755], ["S", "4c", 0.1652, 0.7648, 0.9755], ["S", "4c", 0.2351, 0.7461, 0.1217], ["S", "4c", 0.2512, 0.7362, 0.6183]], "relaxed_in": "r²SCAN", "starting_structure": "a calculated one from the Materials Project", "slab": {"atoms": 240, "thickness_A": 19.0, "surface_cell": {"a": 6.7, "b": 38.97, "gamma": 90.0}}}, "ground_state": {"method": "r²SCAN", "program": "dft", "energy_above_hull_meV_per_atom": 8, "magnetic_order": "none"}, "notes_on_the_results": {"notes": ["Those differ slightly, which adds to the error of any difference between the runs, and can by itself fail a check.", "As cut, the slab seems to have an electric field inside, from a polar cut or from charge that passes between its sides, and it wasn't relaxed. Another termination of this face needn't have one. Such a field tilts a slab's levels, and makes its energy depend on its thickness. So its figures are unreliable, and none is given as a value.", "The remaining notes are on the crystal's structure and ground state.", "The ground state's band edges weren't searched for again with spin–orbit coupling, so its gap with that may be too wide."], "on_the_method": {"known_error": "None applies, since it gives no value."}}, "run_times": {"this_property": ["The learned potential PET-OMat, first guess at the structure, which DFT may not use (40 atoms): 13 s on 4 vCPUs (AMD EPYC).", "The learned potential PET-OMat, screening and relaxations of candidate slabs, 8 runs: from 8 s (at most 128 atoms) to 8.0 min (at most 128 atoms, 13 faces) on 16 vCPUs, summing to 23 min.", "r²SCAN single point, 38 runs: from 36 s (40 atoms, 55 k-points) to 17 min (120 atoms, 30 k-points, cell with vacuum) on 16 vCPUs, summing to 3.6 h.", "r²SCAN single point, 12 runs (cell with vacuum): from 11 min (240 atoms, 6 k-points) to 26 min (240 atoms, 18 k-points) on 32 vCPUs (Intel Xeon), summing to 3.5 h.", "r²SCAN single point, 3 runs (40 atoms): from 11 s (306 k-points) to 12 s (378 k-points) on one H100 GPU, summing to 35 s.", "r²SCAN single point, 3 runs: from 2.3 min (80 atoms, 36 k-points) to 11 min (120 atoms, 18 k-points, cell with vacuum) on 16 vCPUs (AMD EPYC), summing to 20 min.", "r²SCAN single point (80 atoms, 18 k-points, cell with vacuum): 7.6 min on 4 vCPUs (AMD EPYC).", "r²SCAN relaxation in a fixed cell, 3 runs (cell with vacuum, 5 steps): from 2.2 min (80 atoms, 8 k-points) to 17 min (120 atoms, 12 k-points) on 16 vCPUs, summing to 23 min.", "r²SCAN relaxation in a fixed cell, 2 runs (200 atoms, 12 k-points, cell with vacuum): 13 min (6 steps) and 17 min (7 steps) on 32 vCPUs (Intel Xeon).", "r²SCAN relaxation in a fixed cell, 16 runs (cell with vacuum): from 60 s (40 atoms, 16 k-points, 5 steps) to 17 min (120 atoms, 14 k-points, 6 steps) on 16 vCPUs, summing to 1.9 h.", "HSE06 single point with band energies (40 atoms, 15 k-points, bands at 1 k-point): 2.1 min on 32 vCPUs (Intel Xeon).", "HSE06 single point (40 atoms, 15 k-points): 3.8 min on 32 vCPUs (AMD EPYC).", "HSE06 single point with band energies (40 atoms, 15 k-points, bands at 5 k-points): 1.8 min on 32 vCPUs (AMD EPYC).", "r²SCAN single point with band energies, 5 runs: from 31 s (40 atoms, 25 k-points, bands at 1 k-point) to 21 min (160 atoms, 18 k-points, bands at 18 k-points, cell with vacuum) on 16 vCPUs (Intel Xeon), summing to 52 min.", "HSE06 single point, 6 runs (cell with vacuum): from 3.3 min (40 atoms, 12 k-points) to 14 min (80 atoms, 4 k-points) on 16 vCPUs, summing to 54 min.", "Together these used 268 vCPU-hours and 35 s of an H100.", "These runs were for 12 cuts of its faces together."]}}